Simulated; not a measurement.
{"formula": "Ti8Ni3Ru", "space_group": "P4/mmm", "property": "optical response and colour of a metal", "method": {"name": "r²SCAN", "program": "dft", "known_error": "In our tests on 21 metals, its reflectance near 633 nm missed the measured one by 4 percentage points in the median, but by 19 to 28 in copper, TiN and AuAl₂, and in an earlier test by 38 in VN."}, "notes": ["The spectrum is that of independent particles, without local fields or spin–orbit coupling. The free electrons' damping isn't calculated, but taken as 0.1 eV. The transitions between bands are smeared by 0.1 eV, and their lifetimes, which would smooth peaks and dips, are left out.", "A reflectance is a flat surface's at normal incidence, and the colour is that of its mirror reflection in daylight. They and ε are means over polarisations. The film is free-standing and has that mean ε, and the sunlight is AM1.5G. The sphere is far smaller than the wavelength, and a value for a range is a mean over photon energy. The dip is the lowest clear local minimum from 390 to 750 nm, and its place is only rough.", "The lowest plasmon is taken as the first energy at which ε₁ rises through zero with an ε₂ under 2, or under 5 if that zero is sharp. The strongest peak of energy loss can lie far higher. Over 8 eV ε₁ often grazes zero, so the plasmon can be many eV wide, and another zero could have counted. Its energy hasn't been tested against measurement."], "values": {"unscreened_plasma_energy_of_free_electrons_eV": 3.89, "least_unscreened_plasma_energy_over_polarisations_eV": 2.62, "polarisation_of_plasmon_and_onset": "across c", "lowest_plasmon_eV": 15.62, "interband_onset_eV": null, "reflectance_percent": {"450 nm": 52, "550 nm": 57, "633 nm": 56, "650 nm": 56}, "permittivity_at_633_nm": {"ε1": 1.8, "ε2": 25}, "dip_in_reflectance": {"wavelength_nm": 420, "reflectance_percent": 50}, "interband_ε2": {"0.5 eV": 64, "0.75 eV": 52, "1 eV": 37, "1.25 eV": 36, "1.5 eV": 31, "2 eV": 25, "3 eV": 18, "5 eV": 9.5}, "colour_CIELAB": {"L*": 80, "a*": -3, "b*": 4, "C*": 5}, "sunlight_absorbed_by_an_opaque_piece_percent": 40, "daylight_through_a_10_nm_film_percent": 18, "width_of_hyperbolic_range_eV": 0.0, "absorption_of_a_small_sphere_in_water_um2_per_um3": {"400 to 700 nm": 12, "700 to 1350 nm": 4.4}, "mean_interband_ε2_from_800_to_2500_nm": 43}, "structure": {"cell": {"a": 3.021, "c": 19.228}, "sites": [["Ti", "2g", 0, 0, 0.1706], ["Ti", "2g", 0, 0, 0.3269], ["Ti", "2h", 0.5, 0.5, 0.0783], ["Ti", "2h", 0.5, 0.5, 0.4201], ["Ni", "1a", 0, 0, 0], ["Ni", "2h", 0.5, 0.5, 0.2489], ["Ru", "1b", 0, 0, 0.5]], "relaxed_in": "r²SCAN", "starting_structure": "a calculated one, made by putting other elements into a structure from the Materials Project or the Crystallography Open Database and relaxing it with the learned potential PET-OMat"}, "ground_state": {"method": "r²SCAN", "program": "dft", "energy_above_hull_meV_per_atom": 10, "magnetic_order": "none"}, "notes_on_the_results": {"notes": ["The free electrons' plasma energy is 3.89 eV (4.4 across c and 2.6 along c). The plasmon is given for light polarised across c, where the crystal conducts best. That polarisation's ε₁ first rises through zero at 0.92 eV, but with an ε₂ of 42 that is too damped to count as a plasmon. The lowest zero that is sharp, or has little loss, is the plasmon at 15.62 eV.", "For light polarised across c, the ε₂ of the transitions between bands is already over 1 at 0.3 eV, the lowest energy that is looked at, so no onset is given. A clear window, in which it stays under 1 just above the plasmon, is looked for only where the plasmon lies under 5 eV.", "At 633 nm, depending on the polarisation, it reflects 57% across c and 54% along c, a contrast of 3 points.", "The absorption of a small sphere of it in water has no strong, clear peak between 0.5 and 5 eV, but rises to 49 μm² per μm³ by 5 eV. The sphere's plasmon needs ε₁ near −3.5 and a small ε₂.", "From 2.12 eV to 3.07 eV, ε₁ is negative for one polarisation and positive for another, and that is the widest of several such stretches. But to count as hyperbolic it has to be larger in size than ε₂ in both, and no such range is 0.05 eV wide. Within that stretch it comes nearest at 2.68 eV, where ε is −4.5 + 16i across c and 4.6 + 17i along c."]}, "run_times": {"this_property": ["r²SCAN single point with independent-particle optics (12 atoms, 392 k-points, 201 bands, k·p interpolation between the k-points): 2.5 min on 4 vCPUs (AMD EPYC)."]}}